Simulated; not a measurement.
{"formula": "Sr3TiTa2O9", "space_group": "C2/m", "property": "magnetic ground state among collinear orders", "method": {"name": "r²SCAN+U (U = 1.4 eV on Ti)", "program": "dft", "known_error": "On oxides and halides with a U in our tests, it told rightly whether a magnet has a net moment or is an antiferromagnet in 158 of 184, missed measured ordered moments by 0.3 μB on average, and gave an order to 10 of 11 that really have none. Its competing phases and elements may have used any of our builds. Put on one zero, their energies agreed within 0.13 meV per atom in nine of ten, but about one magnetic run in fifty ended in another state."}, "notes": ["The moments are spins alone, and a site's is that within a sphere whose radius is about 0.4 of its atom's shortest bond.", "The values with spin–orbit coupling rest on a further run, with no atom moved and the spins started along c. All the others leave it out.", "A U can give moments to a compound with one d electron that really has none, as it does the metal SrVO₃, and VO₂, whose ions really pair.", "With a U, an order of the d orbitals can distort a crystal far more than it really does."], "caution": "Some of these results are doubtful; see the notes after them.", "values": {"magnetic_order": "antiferromagnetic", "kind_of_order_is_decided_in_this_method": true, "net_moment_μB_per_formula_unit": 0.0, "site_moments_μB": {"Ti": [0.69, -0.69]}, "with_spin_orbit": {"sizes_of_spin_moments_μB": {"Ti": 0.7}}, "without_it_on_the_same_k_points": {"sizes_of_spin_moments_μB": {"Ti": 0.71}}, "list_of_orders": [{"order": "the ground state's order (spins opposed in all of the Ti–Ti pairs at 5.64 Å, half at 5.67 Å and none at 6.97 Å)", "energy_meV_per_magnetic_atom": -48}, {"order": "spins opposed in all of the Ti–Ti pairs at 5.64 Å, half at 5.67 Å and all at 6.97 Å", "energy_meV_per_magnetic_atom": -45}, {"order": "spins opposed in none of the Ti–Ti pairs at 5.64 Å, all at 5.67 Å and none at 6.97 Å", "energy_meV_per_magnetic_atom": -40}, {"order": "spins opposed in none of the Ti–Ti pairs at 5.64 Å, all at 5.67 Å and all at 6.97 Å", "energy_meV_per_magnetic_atom": -30}, {"order": "parallel spins", "energy_meV_per_magnetic_atom": 0}]}, "structure": {"cell": {"a": 9.803, "b": 5.682, "c": 6.958, "beta": 90.45}, "sites": [["Sr", "2a", 0, 0, 0], ["Sr", "4i", 0.333, 0, 0.3398], ["Ti", "2c", 0, 0, 0.5], ["Ta", "4i", 0.3332, 0, 0.8274], ["O", "2b", 0, 0.5, 0], ["O", "4e", 0.25, 0.25, 0], ["O", "4i", 0.1645, 0, 0.6705], ["O", "8j", 0.0872, 0.2531, 0.3308]], "relaxed_in": "r²SCAN+U (U = 1.4 eV on Ti)", "starting_structure": "a calculated one from the Alexandria database"}, "ground_state": {"method": "r²SCAN+U", "program": "dft", "energy_above_hull_meV_per_atom": 23}, "notes_on_the_results": {"notes": ["By their coarse meshes of k-points, the list's energies can be several meV off.", "The crystal's structure is within 0.1 Å of space group P-3m1.", "The crystal's relaxation began in space group P-3m1 with 15 atoms in the primitive cell, and didn't keep that symmetry.", "Spins are opposed in half of the Ti–Ti pairs at 5.67 Å and in all at 5.68 Å. The spins form alternating (110) layers, 4.9 Å apart.", "This is the lowest state found from 13 collinear starts. The list's distances and energies, per Ti, are from rougher runs with fewer k-points, on the structure to which parallel spins first relaxed. With the two compared states relaxed and with the full k-points, this state lies 47 meV per Ti below parallel spins. The list leaves out further states, from −18.7 up.", "Parallel spins gain 18.1 meV per Ti by a distortion that changes the crystal's symmetry, to which an opposed order led, and the comparison allows for that.", "The electrons with a U may settle in several states, and this is the lowest that a search found in this cell. The orbitals with a U have less symmetry than the starting structure, and the atoms were free to follow.", "The ground state's Fermi level lies about 1.2 eV above a gap of about 2.9 eV, with 4 electrons between them for every 30 atoms.", "The crystal comes out as a metal with its U, which suits insulators: a U favours moments, and an order of charges or orbitals that would open a gap can be missed."]}}